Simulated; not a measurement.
{"material": "amorphous SiO₂/largely crystalline HfO₂ with an oxide layer of 75% Ga and 25% Be", "family": "dipole layers between amorphous silica and largely crystalline hafnia", "design": {"dopant": "Be", "codopant": "Ga", "share": 75}, "added_cations_1e14_per_cm2": {"Be": 1.81, "Ga": 5.44}, "method": "Learned potentials made this structure. NEP89 quenched the two films, and PET-MAD relaxed them, and then, with every mass set to 25 u, melted the middle of the stack at 5000 K, held it at 3200 K for 4.5 ps, cooled it to 1400 K in 9 ps and then to 100 K, and relaxed it. r²SCAN at 500 eV (PAW, Γ point, dipole correction) then relaxed it for up to 12 steps, towards 0.12 eV/Å. Atoms tagged 0 stayed where the potentials put them, and those tagged 2 moved as one body. The undoped stacks' and crystalline oxides' values were calculated beforehand in the DFT code, with the same PAW files. A threshold shift is the vacuum step of a blank, which is the same stack with a layer of HfO₂, less this stack's.", "check_against_measurements": "This method missed its check: for six elements, differences between mean shifts were 0.32 V off, where 0.25 was allowed and predicting no change gives 0.44. That supports a large change's direction, and not its size. The other quantities are unchecked. No measured shift was compared for Be. No measured shift was compared for Ga.", "limits": "There is no silicon channel, gate metal or fixed charge, and the layer was put at the interface by hand. The potentials have no explicit long-range electrostatics. PET-MAD's energies favour large dipoles more than r²SCAN's do, so it probably exaggerates differences between layers. The slab's free faces can set its gap. The melt's height is fixed by an assumed volume for each oxide, which the added thickness mostly repeats.", "note": "This is one small glass. Its step scatters from glass to glass by 0.6 to 1.2 V, depending on the layer, so only the mean of many is a prediction. A state's shares are as the DFT code divides it among the atoms, and another division would give other shares.", "zero_of_the_shifts": "The blank only adds HfO₂ to HfO₂, which should shift nothing, yet its vacuum step lies 0.26 ± 0.05 V from that of the stack with no layer, for an unknown cause. So the zero of these shifts is unsure by about that much, and those from the blank were mostly more negative than the measured ones.", "threshold_shift_of_all_cells_V": {"mean": 0.163, "standard_error": 0.08, "cells": 128, "mean_from_the_stack_with_no_layer": 0.428}, "r2SCAN": {"vacuum_step_hafnia_less_silica_eV": -3.852, "slab_gap_eV": 2.634, "highest_filled_state_shares": {"O": 0.94, "Si": 0.04, "Hf": 0.0, "Ga": 0.0, "Be": 0.02}, "lowest_empty_state_shares": {"O": 0.4, "Si": 0.0, "Hf": 0.6, "Ga": 0.0, "Be": 0.0}, "threshold_shift_V": 1.908, "largest_force_left_eV_per_angstrom": 0.116, "dopants": {"Be": {"effective_coordination_number": 2.87, "oxygen_bond_angstrom": 1.566, "share_of_its_oxygens_on_Si": 0.5, "share_of_its_oxygens_on_Hf": 0.67}, "Ga": {"effective_coordination_number": 3.87, "oxygen_bond_angstrom": 1.843, "share_of_its_oxygens_on_Si": 0.35, "share_of_its_oxygens_on_Hf": 0.7}}, "Si_O_Si_bridges": 41, "oxygens_on_one_Si": 14, "O_O_bonds": 0}, "structure_from_the_learned_potentials": {"cell_angstrom": [10.5, 10.5, 28.0], "elements": "O O O O O Si Si O Si Si Si Si O O O O O O Si O O O Si O Si Si O Si Si O O O O O O Si O O O O Si O O O O Si Si Si O O O Si Si Si O O O O O O O Si O O O Si O O Si Si O O Hf Hf O Hf Hf O Hf O O O O O Hf O O O O Hf O O Hf Hf Hf Hf Hf O Hf O O Hf Hf O O O O O O O O Hf O O Hf O Hf O O O O O Hf O O Hf O O O O O Hf O O O O Hf O Hf O O O Hf O O Ga O O O Ga Be Ga O O Ga O O Ga Be O O Ga O", "tags": "1110001010101101001111000100110001011100111010110101001111011100011100002121211222111211111221211111222121112222222222212111111221222111211212221111111111111111111", "positions_angstrom": [[7.337, 0.62, 9.663], [1.307, 8.047, 9.525], [8.722, 2.421, 14.415], [3.056, 2.138, 5.131], [9.836, 2.84, 7.424], [6.588, 8.017, 8.38], [9.166, 6.168, 12.852], [6.633, 6.939, 7.176], [2.465, 9.148, 9.761], [5.746, 5.693, 6.688], [6.07, 3.79, 12.079], [9.728, 3.36, 5.869], [9.53, 9.743, 10.239], [3.406, 10.452, 13.035], [7.892, 8.933, 8.226], [10.135, 2.13, 12.18], [4.562, 0.267, 6.298], [6.863, 2.815, 7.364], [6.858, 6.662, 11.284], [2.363, 4.939, 12.818], [6.836, 2.397, 11.678], [6.486, 7.381, 9.884], [1.737, 2.535, 5.964], [1.404, 1.349, 7.041], [3.181, 6.99, 6.544], [1.84, 6.545, 9.108], [0.522, 5.616, 8.373], [4.098, 9.515, 7.165], [6.706, 7.332, 14.222], [4.01, 10.486, 15.552], [2.936, 9.624, 8.316], [5.341, 8.984, 8.054], [10.031, 4.957, 5.994], [2.231, 0.029, 10.648], [1.696, 6.51, 6.143], [0.692, 2.679, 10.974], [3.707, 8.724, 10.803], [3.022, 8.155, 14.178], [3.284, 7.019, 8.178], [5.412, 4.876, 8.05], [3.66, 10.245, 11.462], [0.468, 1.885, 9.565], [8.474, 6.795, 11.52], [1.871, 3.975, 6.733], [4.486, 3.661, 11.842], [6.883, 3.196, 5.769], [9.71, 3.217, 13.338], [3.082, 3.477, 12.595], [3.531, 8.483, 6.042], [7.943, 10.319, 12.609], [0.426, 2.668, 5.009], [3.062, 9.755, 14.433], [5.512, 3.273, 8.164], [0.095, 1.511, 7.996], [0.261, 6.42, 12.837], [8.308, 6.869, 14.105], [2.333, 5.837, 10.414], [8.904, 4.552, 12.894], [6.562, 4.777, 5.639], [5.017, 0.527, 11.068], [6.165, 7.248, 12.666], [8.537, 10.17, 9.056], [9.449, 0.382, 7.898], [4.343, 6.039, 5.964], [8.344, 2.953, 5.161], [6.23, 1.441, 10.503], [5.537, 2.589, 9.585], [6.527, 5.078, 11.219], [0.892, 5.282, 6.834], [4.426, 1.811, 5.922], [4.299, 2.592, 7.345], [5.72, 2.302, 5.074], [7.38, 1.558, 22.561], [0.372, 2.652, 18.793], [2.127, 0.415, 22.981], [0.382, 8.108, 18.879], [3.879, 1.565, 22.561], [7.378, 9.134, 17.331], [9.038, 0.103, 17.584], [2.124, 5.668, 22.989], [0.376, 2.818, 20.982], [9.127, 8.108, 22.93], [9.365, 6.804, 18.65], [4.386, 0.83, 17.964], [3.795, 2.532, 18.844], [5.632, 0.414, 22.984], [7.105, 1.105, 17.684], [0.31, 3.696, 14.476], [2.726, 5.397, 15.598], [7.515, 2.762, 18.753], [10.317, 1.687, 16.983], [0.374, 5.343, 21.174], [3.874, 6.818, 22.558], [2.477, 10.34, 17.34], [9.127, 9.476, 21.452], [6.921, 2.886, 15.198], [7.49, 7.917, 18.855], [5.63, 3.443, 19.208], [2.184, 5.122, 17.548], [0.397, 4.204, 17.364], [9.124, 5.666, 22.991], [0.376, 1.561, 22.562], [5.628, 9.479, 21.456], [9.166, 1.548, 19.165], [5.626, 5.67, 22.988], [2.253, 9.208, 19.289], [9.116, 10.076, 15.543], [2.152, 3.955, 19.347], [7.379, 0.093, 21.163], [5.626, 2.856, 22.936], [9.128, 2.853, 22.944], [2.126, 9.482, 21.452], [2.124, 8.109, 22.924], [0.376, 8.069, 20.971], [7.377, 6.815, 22.561], [0.376, 0.096, 21.166], [9.126, 4.225, 21.469], [7.386, 2.816, 20.982], [5.623, 8.111, 22.93], [3.903, 8.855, 17.296], [3.878, 8.07, 20.972], [0.25, 9.285, 13.144], [1.81, 6.584, 14.158], [4.232, 6.001, 17.945], [1.866, 6.766, 18.649], [5.679, 10.241, 16.717], [0.619, 7.429, 15.487], [7.382, 8.065, 20.974], [3.876, 5.342, 21.175], [3.147, 3.328, 17.13], [3.88, 0.096, 21.168], [5.627, 4.23, 21.466], [2.129, 2.856, 22.936], [1.965, 1.391, 18.677], [9.001, 4.175, 19.287], [8.131, 3.549, 16.803], [0.375, 6.817, 22.558], [5.913, 6.442, 15.306], [3.802, 7.756, 18.898], [9.126, 0.41, 22.982], [9.075, 9.28, 19.309], [7.379, 5.342, 21.174], [2.124, 4.229, 21.465], [3.879, 2.818, 20.979], [0.436, 9.591, 17.543], [3.77, 3.821, 15.442], [6.506, 8.861, 14.815], [1.702, 10.131, 15.354], [7.122, 6.007, 18.116], [0.116, 9.133, 14.943], [1.43, 5.248, 11.478], [9.927, 3.209, 16.005], [3.402, 2.818, 14.055], [5.627, 8.653, 19.314], [7.67, 10.225, 14.332], [2.184, 2.501, 11.658], [6.477, 0.939, 15.203], [9.567, 9.913, 11.993], [8.628, 5.467, 18.461], [6.314, 3.917, 13.678], [5.47, 3.914, 16.249], [5.745, 5.646, 16.903], [0.397, 4.235, 10.985]]}, "structure_after_r2SCAN": {"cell_angstrom": [10.5, 10.5, 28.0], "elements": "O O O O O Si Si O Si Si Si Si O O O O O O Si O O O Si O Si Si O Si Si O O O O O O Si O O O O Si O O O O Si Si Si O O O Si Si Si O O O O O O O Si O O O Si O O Si Si O O Hf Hf O Hf Hf O Hf O O O O O Hf O O O O Hf O O Hf Hf Hf Hf Hf O Hf O O Hf Hf O O O O O O O O Hf O O Hf O Hf O O O O O Hf O O Hf O O O O O Hf O O O O Hf O Hf O O O Hf O O Ga O O O Ga Be Ga O O Ga O O Ga Be O O Ga O", "tags": "1110001010101101001111000100110001011100111010110101001111011100011100002121211222111211111221211111222121112222222222212111111221222111211212221111111111111111111", "positions_angstrom": [[7.344, 0.561, 9.659], [1.312, 7.994, 9.545], [8.807, 2.161, 14.274], [3.056, 2.138, 5.131], [9.836, 2.84, 7.424], [6.588, 8.017, 8.38], [9.242, 5.993, 12.802], [6.633, 6.939, 7.176], [2.48, 9.085, 9.736], [5.746, 5.693, 6.688], [6.156, 3.714, 12.002], [9.728, 3.36, 5.869], [9.59, 9.716, 10.186], [3.458, 10.24, 13.012], [7.892, 8.933, 8.226], [10.255, 1.915, 12.122], [4.562, 0.267, 6.298], [6.863, 2.815, 7.364], [6.949, 6.533, 11.214], [2.42, 4.753, 12.782], [6.866, 2.279, 11.666], [6.539, 7.346, 9.885], [1.737, 2.535, 5.964], [1.404, 1.349, 7.041], [3.181, 6.99, 6.544], [1.849, 6.504, 9.1], [0.522, 5.616, 8.373], [4.098, 9.515, 7.165], [6.775, 7.058, 14.185], [4.037, 10.118, 15.508], [2.936, 9.624, 8.316], [5.341, 8.984, 8.054], [10.031, 4.957, 5.994], [2.218, -0.082, 10.684], [1.696, 6.51, 6.143], [0.776, 2.554, 10.936], [3.765, 8.655, 10.721], [3.058, 7.864, 14.078], [3.284, 7.019, 8.178], [5.412, 4.876, 8.05], [3.682, 10.143, 11.421], [0.517, 1.821, 9.536], [8.562, 6.658, 11.487], [1.871, 3.975, 6.733], [4.57, 3.68, 11.764], [6.883, 3.196, 5.769], [9.811, 3.03, 13.246], [3.188, 3.339, 12.479], [3.531, 8.483, 6.042], [7.989, 10.128, 12.523], [0.426, 2.668, 5.009], [3.084, 9.46, 14.344], [5.512, 3.273, 8.164], [0.095, 1.511, 7.996], [0.342, 6.232, 12.807], [8.396, 6.691, 14.07], [2.316, 5.756, 10.4], [8.976, 4.377, 12.889], [6.562, 4.777, 5.639], [5.002, 0.492, 11.054], [6.232, 6.994, 12.641], [8.56, 10.15, 9.037], [9.449, 0.382, 7.898], [4.343, 6.039, 5.964], [8.344, 2.953, 5.161], [6.226, 1.377, 10.462], [5.555, 2.557, 9.578], [6.68, 4.939, 11.097], [0.892, 5.282, 6.834], [4.426, 1.811, 5.922], [4.299, 2.592, 7.345], [5.72, 2.302, 5.074], [7.452, 0.916, 22.437], [0.423, 2.134, 18.652], [2.199, -0.228, 22.857], [0.451, 7.582, 18.715], [3.951, 0.923, 22.437], [7.438, 8.615, 17.227], [9.097, -0.408, 17.491], [2.196, 5.026, 22.865], [0.448, 2.176, 20.858], [9.199, 7.466, 22.806], [9.461, 6.259, 18.459], [4.468, 0.319, 17.895], [3.868, 2.013, 18.705], [5.704, -0.228, 22.86], [7.164, 0.579, 17.594], [0.392, 3.427, 14.426], [2.792, 5.019, 15.552], [7.573, 2.238, 18.612], [10.343, 1.23, 16.859], [0.446, 4.701, 21.05], [3.946, 6.176, 22.435], [2.576, 9.858, 17.236], [9.199, 8.834, 21.328], [6.983, 2.588, 14.993], [7.568, 7.373, 18.717], [5.701, 2.91, 19.115], [2.244, 4.605, 17.462], [0.459, 3.723, 17.265], [9.196, 5.024, 22.868], [0.448, 0.919, 22.438], [5.7, 8.837, 21.332], [9.232, 1.012, 19.05], [5.698, 5.028, 22.864], [2.323, 8.667, 19.169], [9.126, 9.708, 15.448], [2.222, 3.406, 19.232], [7.451, -0.549, 21.04], [5.698, 2.214, 22.812], [9.2, 2.211, 22.82], [2.198, 8.84, 21.328], [2.196, 7.467, 22.8], [0.448, 7.427, 20.848], [7.449, 6.173, 22.437], [0.448, -0.546, 21.042], [9.198, 3.583, 21.345], [7.458, 2.174, 20.859], [5.695, 7.468, 22.806], [4.022, 8.362, 17.163], [3.95, 7.428, 20.848], [0.287, 9.111, 13.068], [1.882, 6.277, 14.147], [4.324, 5.487, 17.874], [1.947, 6.256, 18.525], [5.778, 9.797, 16.562], [0.669, 7.125, 15.463], [7.454, 7.423, 20.85], [3.948, 4.7, 21.052], [3.234, 2.832, 16.988], [3.952, -0.546, 21.044], [5.699, 3.588, 21.342], [2.201, 2.214, 22.812], [2.031, 0.886, 18.54], [9.083, 3.624, 19.17], [8.161, 3.075, 16.698], [0.447, 6.175, 22.434], [6.03, 6.173, 15.305], [3.884, 7.252, 18.749], [9.198, -0.233, 22.858], [9.144, 8.704, 19.203], [7.451, 4.7, 21.051], [2.196, 3.587, 21.341], [3.951, 2.176, 20.855], [0.487, 9.13, 17.456], [3.835, 3.446, 15.337], [6.52, 8.598, 14.747], [1.735, 9.796, 15.287], [7.204, 5.456, 18.036], [0.15, 8.801, 14.837], [1.44, 5.149, 11.466], [9.972, 2.759, 15.881], [3.52, 2.556, 13.871], [5.71, 8.104, 19.226], [7.712, 9.949, 14.226], [2.304, 2.398, 11.514], [6.515, 0.651, 15.104], [9.655, 9.843, 11.929], [8.719, 4.919, 18.324], [6.401, 3.822, 13.609], [5.538, 3.518, 16.128], [5.828, 5.213, 16.807], [0.413, 4.092, 11.066]]}, "run_times": ["melt and quench of 2 cells with the learned potential PET-MAD, 64 runs (163 atoms): 2,956 to 6,486 s each on 4 vCPUs (AMD EPYC).", "r²SCAN relaxation, 128 runs (163 atoms): 114 to 1,093 s each on 16 vCPUs (AMD EPYC, Intel Xeon).", "HSE06 single point, 4 runs (163 atoms): 380 to 1,127 s each on 16 vCPUs (AMD EPYC, Intel Xeon)."]}